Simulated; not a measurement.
{"formula": "Au4Al", "space_group": "Cmmm", "property": "orbital make-up of the electronic states", "method": {"name": "r²SCAN, with Löwdin's projections of the states", "program": "our DFT code", "known_error": "In our tests on 61 crystals, our DFT code and VASP agreed within 0.05 eV on a centre and 1 point on a share nine times in ten, but another choice of orbitals often changes a share by 10 to 60% of itself, and typically moves a centre by 0.1 eV, or by 0.3 for an early metal's d and 0.7 for a metal's p."}, "notes": ["Our DFT code projects the states on free atoms' orbitals, made orthogonal by Löwdin's method, and our own script averages over energy, so counts and shares are approximate.", "A shell's centre is the mean energy of the middle 80% of its filled states, over all its element's atoms, and its marks are the means around their 10% and 90% points. Its count includes its share of the bonds, so a formally empty shell has one too.", "Energies are from the Fermi level, and states are counted down to −12 eV, or −17 for Al 3p. A shell may have gaps between its marks, so its centre is a mean and needn't be a level. Weight in a distant band can pull a mark far out, and the centre too.", "Densities of states are of both spins, and are converged to about 5%, except beside narrow peaks and in dips. Those at the Fermi level are averaged over about 0.1 eV, so beside a steep edge they take in its tail.", "These states are calculated without spin–orbit coupling, which would split Au 5d."], "caution": "Some of these results are doubtful; see the notes after them.", "values": {"filled_shells": {"Au 5d": {"electrons_per_atom": 9.7, "centre_eV": -4.62, "lower_mark_eV": -6.4, "upper_mark_eV": -2.8}, "Al 3p": {"electrons_per_atom": 2.5, "centre_eV": -4.29, "lower_mark_eV": -7.4, "upper_mark_eV": -0.6}}, "states_at_the_fermi_level_per_eV_per_atom": 0.27, "mean_states_per_eV_per_atom_in_ranges_from_the_fermi_level": {"−1.5 to 0 eV": 0.31, "−0.3 to 0 eV": 0.27, "0 to 0.3 eV": 0.26, "0 to 1.5 eV": 0.28}, "shares_at_the_fermi_level_percent": {"Al 3p": 28, "Au 5d": 22, "the rest": 50}, "states_at_the_fermi_level_per_eV_per_atom_of_its_element": {"Au 5d": 0.075, "Al 3p": 0.38}}, "structure": {"cell": {"a": 4.286, "b": 9.856, "c": 4.282}, "sites": [["Au", "4i", 0, 0.3524, 0], ["Au", "4j", 0, 0.1465, 0.5], ["Al", "2a", 0, 0, 0]], "relaxed_in": "r²SCAN", "starting_structure": "a calculated one from the Alexandria database"}, "ground_state": {"method": "r²SCAN", "program": "our DFT code", "energy_above_hull_meV_per_atom": 22, "magnetic_order": "none"}, "notes_on_the_results": {"notes": ["Within 1.5 eV of the Fermi level the density of states, per eV and atom and averaged over about 0.1 eV, is highest (0.37) at −1.10 eV. Within 1.5 eV of the Fermi level it is lowest (0.25) at +0.25 eV.", "The rest of the states lies in shells that aren't named, such as most elements' outer s, or in no orbital, as between the atoms. At the Fermi level it is so large that the named shells are a poor description. Most metals' empty p shells aren't projected on, so their neighbours' counts and shares take in part of that weight.", "The remaining notes are on the crystal's structure and ground state.", "The crystal lies 22 meV per atom above another structure of this formula, a measured one (COD 1523317) in space group P2_13."]}, "run_times": {"this_property": ["Our DFT code, r²SCAN single point with density of states (5 atoms, 648 k-points, 4,335-point k-mesh for the density of states): 16 s on 16 vCPUs (AMD EPYC)."]}}